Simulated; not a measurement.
{"formula": "CuMnAm2O6", "space_group": "P2_1/c", "property": "band gap", "method": {"name": "HSE06, without phonons or spin–orbit coupling", "program": "our DFT code", "known_error": "We have no test on such magnets, and in our tests on four magnetic dioxides of actinides HSE06 missed the measured gap by 0.3 eV on average."}, "notes": ["With americium this gap may depend on the code: in our one test, of its diiodide, VASP's was 0.4 eV narrower than our DFT code's.", "HSE06 can hold up moments and open a false gap in a compound that is really a metal, as many with one d electron or a mixed valence are.", "HSE06 with spin–orbit coupling isn't set up here for magnets.", "Spin–orbit coupling, which is left out, splits a partly filled f shell, and may change this gap markedly.", "The remaining notes are on the crystal's structure and ground state.", "Nearly all the compounds of Am from which the hull is built are copies of like elements' compounds, so a missing competing phase is likelier than usual.", "r²SCAN binds monovalent Cu in oxides too weakly against divalent Cu and the metal, by about 0.1 eV for each Cu atom in our test against measurement. So it makes Cu₂O unstable against CuO and Cu, though the real one is stable.", "A partly filled 5f shell has several states in r²SCAN, and a calculation can end in one that is up to 0.1 eV per atom above the lowest, with another gap and another ranking of the magnetic orders. In our tests against measurement, r²SCAN bound trivalent americium too weakly, by about 0.8 eV for each Am atom, and tetravalent by 0.4. So it can make americium divalent where it really isn't.", "The ground state's moments on americium are the spins alone, without the orbital moments that spin–orbit coupling brings. In trivalent americium, the usual kind, the orbital moment cancels the spin, so americium may really have no moment.", "r²SCAN puts the filled 5f levels of americium too high and the empty ones too low, which can close a gap, and then makes its magnetic order unreliable.", "r²SCAN+U can choose the wrong magnetic order, or give one to a crystal that really has none."], "caution": "The crystal's structure or ground state is in some doubt; see the notes after the results.", "structure": {"cell": {"a": 5.419, "b": 5.628, "c": 9.301, "beta": 125.69}, "sites": [["Cu", "2a", 0, 0, 0], ["Mn", "2d", 0.5, 0, 0.5], ["Am", "4e", 0.2476, 0.0502, 0.7507], ["O", "4e", 0.1618, 0.1713, 0.4617], ["O", "4e", 0.2878, 0.6983, 0.4634], ["O", "4e", 0.3331, 0.0245, 0.2531]], "relaxed_in": "r²SCAN+U (U = 1.7 eV on Mn)", "starting_structure": "a guess, made by putting other elements into another crystal's structure, with its cell estimated from like compounds, by learned potentials and a fit to DFT's volumes"}, "values": {"band_gap_eV": 0.9, "gap_type": "direct", "valence_top_at": "Γ", "conduction_bottom_at": "Γ", "least_direct_gap_eV": 0.9, "band_gap_with_spin_orbit_eV": null, "sizes_of_the_largest_moments_within_atomic_spheres_μB": {"Am": 5.38, "Mn": 2.7, "Cu": 0.76}}, "ground_state": {"method": "r²SCAN+U", "program": "our DFT code", "energy_above_hull_meV_per_atom": 88, "band_gap_eV": 0.0, "band_gap_with_spin_orbit_eV": 0.0, "magnetic_order": "ferrimagnetic"}, "notes_on_the_results": {"notes": ["Both edges belong to the majority spin.", "The structure was relaxed as a metal's, since r²SCAN+U leaves it no gap.", "The remaining notes are on the crystal's structure and ground state.", "The crystal comes out as a metal with its U, which suits insulators: a U favours moments, and an order of charges or orbitals that would open a gap can be missed.", "Spin–orbit coupling takes the ground state's density of states at the Fermi level from 0.30 to 0.56 per eV per atom. So large a change may come from a sharp peak, and is then unreliable."]}, "run_times": {"this_property": ["Our DFT code, HSE06 single point with band energies, 3 runs (20 atoms, 64 k-points, spin-polarised): from 10 min (bands at 5 k-points) to 18 min (bands at 11 k-points) on 16 vCPUs (Intel Xeon), summing to 46 min.", "Our DFT code, PBEsol+U single point, 6 runs (20 atoms, 12 k-points, spin-polarised): 25 to 35 s each on 4 vCPUs (Intel Xeon), summing to 2.9 min.", "Our DFT code, PBEsol+U search for the lowest filling of the orbitals (20 atoms, 12 k-points, spin-polarised, light settings): 6.0 min on 4 vCPUs (Intel Xeon).", "Together these used 13 vCPU-hours."]}}